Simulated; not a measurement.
{"formula": "CaNiSc4O8", "space_group": "R3m", "property": "effective masses", "method": {"name": "r²SCAN+U without spin–orbit coupling or phonons, as the bare bands' conductivity masses, averaged over each edge's carriers at 300 K", "program": "The DFT code and BoltzTraP2 26.3.1"}, "notes": ["A carrier's mass is the harmonic mean over directions.", "The distance to the next band is the least at one k-point, among the states within 0.1 eV of the edge.", "The moments are held in their order, which a real crystal may have lost at 300 K. Another order, even of nearly the same energy, can halve or double a heavy mass.", "These masses can depend strongly on the U, and with the same U two codes differed by a quarter in one of our tests. Real carriers in such a crystal may hop as small polarons, which are left out.", "The remaining notes are on the crystal's structure and ground state.", "In our tests on oxides of divalent Mn or Ni, the gap in r²SCAN with a U was mostly too narrow, by up to 1.8 eV.", "r²SCAN+U can choose the wrong magnetic order, or give one to a crystal that really has none."], "caution": "Some of these results are doubtful; see the notes after them.", "structure": {"cell": {"a": 6.331, "c": 15.156}, "sites": [["Ca", "3a", 0, 0, 0], ["Ni", "3a", 0, 0, 0.3758], ["Sc", "3a", 0, 0, 0.7541], ["Sc", "9b", 0.1633, 0.8367, 0.2119], ["O", "3a", 0, 0, 0.1429], ["O", "3a", 0, 0, 0.6202], ["O", "9b", 0.159, 0.841, 0.4647], ["O", "9b", 0.188, 0.812, 0.9546]], "relaxed_in": "r²SCAN+U (U = 2.4 eV on Ni)", "starting_structure": "a calculated one from the Alexandria database"}, "values": {"electron_mass_mₑ": 1.7, "electron_masses_by_direction_mₑ": {"in the ab plane": 1.6, "along c": 2.0}, "electron_density_of_states_mass_mₑ": 2.4, "effective_density_of_conduction_states_at_300_K_per_cm3": 9.6e+19, "distance_to_the_next_conduction_band_of_its_spin_eV": 0.0, "hole_mass_mₑ": 18, "hole_masses_by_direction_mₑ": {"in the ab plane": 26, "along c": 12}, "hole_density_of_states_mass_mₑ": 23, "effective_density_of_valence_states_at_300_K_per_cm3": 2.7e+21, "distance_to_the_next_valence_band_of_its_spin_eV": 0.0}, "ground_state": {"method": "r²SCAN+U", "program": "dft", "energy_above_hull_meV_per_atom": 83, "magnetic_order": "antiferromagnetic"}, "notes_on_the_results": {"notes": ["Two bands of one spin meet at the conduction bottom, to within 5 meV.", "The magnetic cell is twice as large as the crystal's primitive cell. That folds the bands, so the next band can be the same one, brought from another wavevector."], "on_the_method": {"known_error": "We have no test on magnets or on bands as narrow as its holes', whose masses depend strongly on the functional and the U, and whose real carriers often hop as small polarons."}}, "run_times": {"this_property": ["r²SCAN+U single point with band energies, 6 runs (28 atoms, 108 k-points, spin-polarised): from 15 s (bands at 1 k-point) to 3.5 min (bands at 320 k-points) on 16 vCPUs (AMD EPYC), summing to 9.7 min.", "BoltzTraP2, band interpolation and Boltzmann transport (28 atoms, 20 bands, 205 irreducible k-points): 5 s on 4 vCPUs (AMD EPYC).", "Together these used 2.6 vCPU-hours."]}}